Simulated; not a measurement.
{"formula": "V2Se3", "space_group": "C2/c", "property": "plasma frequency and Fermi velocity", "method": {"name": "r²SCAN", "program": "The DFT code and BoltzTraP2 26.3.1", "known_error": "In our tests on 28 metals, its plasma frequencies missed the measured ones by 13% in the median and were mostly too high, most of all in the magnets Fe and FeSn, at 1.7 and 2.6 times the measured."}, "notes": ["BoltzTraP2 interpolated the bands from 757 irreducible k-points. The sums over the Fermi surface are at 300 K, without spin–orbit coupling. The plasma frequency is Drude's, unscreened. All electrons are taken to have one mean free path λ, which isn't calculated. Correlations that make electrons heavier are left out.", "These are the figures of the magnetic order that is given, and can change much with that order.", "The remaining notes are on the crystal's structure and ground state.", "Without a U, r²SCAN can turn an insulating sulfide or selenide with moments into a metal, as r²SCAN did GaV₄S₈ in our tests, though most such metals had no gap in HSE06 either.", "r²SCAN can give a metal moments that are too large, or that the real one lacks, and can choose the wrong order.", "r²SCAN's large moments on V made several metals' volumes over 5% too large in our tests."], "caution": "Some of these results are doubtful; see the notes after them.", "values": {"plasma_frequency_eV": 0.89, "rms_fermi_velocity_1e5_m_per_s": 1.74, "resistivity_times_mean_free_path_1e-16_ohm_m2": 118, "lowest_plasma_frequency_eV": 0.7, "highest_plasma_frequency_eV": 1.15, "resistivity_times_mean_free_path_along_best_axis_1e-16_ohm_m2": 76.0, "resistivity_times_mean_free_path_along_worst_axis_1e-16_ohm_m2": 167, "spin_polarisation_of_current_percent": 100}, "structure": {"cell": {"a": 11.203, "b": 6.223, "c": 6.904, "beta": 123.8}, "sites": [["V", "8f", 0.08, 0.2343, 0.0132], ["Se", "4e", 0, 0.4269, 0.25], ["Se", "8f", 0.1697, 0.0858, 0.7725]], "relaxed_in": "r²SCAN", "starting_structure": "a calculated one from the Alexandria database"}, "ground_state": {"method": "r²SCAN", "program": "dft", "energy_above_hull_meV_per_atom": 33, "magnetic_order": "ferromagnetic"}, "notes_on_the_results": {"notes": ["The plasma frequency is 1.15 eV at 3° from the normal to the bc plane, 0.75 at 3° from c and 0.70 along b, with a root mean square of 0.89.", "The resistivity times λ is 76.0 × 10⁻¹⁶ Ω m² at 4° from the normal to the bc plane, 159 at 4° from c and 167 along b, with a harmonic mean of 118.", "The mean plasma frequency is 0.89 eV for the majority spin and 0.00 eV for the minority spin, which add in squares. In these sums the two spins have 0.20 and 0.00 states per eV and atom. With one relaxation time, the current's spin polarisation is 100%, in favour of the majority spin.", "In this method it has few carriers, whose number rests on a slight overlap of the bands, so these figures are only rough.", "The remaining notes are on the crystal's structure and ground state.", "Another structure of this formula, one built by analogy in space group P-1, lies 29 meV per atom below the crystal."]}, "run_times": {"this_property": ["r²SCAN single point with band energies, 6 runs (10 atoms, 448 k-points, spin-polarised): from 22 s (bands at 378 k-points) to 56 s (bands at 320 k-points) on 16 vCPUs, summing to 4.2 min.", "BoltzTraP2, band interpolation and Boltzmann transport, 3 runs (10 atoms, 8 bands): from 4 s (114 irreducible k-points) to 5 s (757 irreducible k-points) on 4 vCPUs (AMD EPYC), summing to 13 s.", "Together these used 68 vCPU-minutes."]}}